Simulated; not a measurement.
{"formula": "Zn3InGa2", "space_group": "C2/m", "property": "Bader charges", "method": {"name": "r²SCAN, with Bader's analysis of the density", "program": "our DFT code", "known_error": "In our tests on over 100 crystals, our DFT code's and VASP's mean charges of an element differed by 0.01 e in the median, and by about 0.3 e at most, in perchlorates, where our DFT code's match a calculation with all the electrons."}, "notes": ["Sites are numbered by element in the order of the structure's list, and are given only where an element's atoms differ by 0.05 e or more.", "A Bader charge is not an oxidation state: in a salt it's usually smaller, and in an alloy it also counts how the atoms share the space.", "Our own script averages the atoms' charges, and gives any maximum of the density on a bond between two like atoms of a non-metal or metalloid to those atoms.", "Electrons between the atoms, as in an electride, count as an atom's unless the density has a maximum there."], "structure": {"cell": {"a": 14.935, "b": 4.081, "c": 8.193, "beta": 119.17}, "sites": [["Zn", "4i", 0.0194, 0, 0.3665], ["Zn", "4i", 0.3113, 0, 0.0773], ["Zn", "4i", 0.3203, 0, 0.539], ["In", "4i", 0.1435, 0, 0.1573], ["Ga", "4i", 0.1795, 0, 0.6929], ["Ga", "4i", 0.4967, 0, 0.1557]], "relaxed_in": "r²SCAN", "starting_structure": "a calculated one from the Alexandria database"}, "values": {"mean_charges_e": {"Zn": 0.03, "In": 0.3, "Ga": -0.19}, "charges_of_unlike_sites_e": {"Zn1": 0.09, "Zn2": 0.0, "Zn3": 0.0, "Ga1": -0.15, "Ga2": -0.24}, "mean_basin_volumes_Å3": {"Zn": 16.7, "In": 21.0, "Ga": 19.0}}, "ground_state": {"method": "r²SCAN", "program": "our DFT code", "energy_above_hull_meV_per_atom": 101, "magnetic_order": "none"}, "run_times": {"this_property": ["Our DFT code, r²SCAN single point with Bader charges (12 atoms, 432 k-points): 55 s on 16 vCPUs (AMD EPYC)."]}}